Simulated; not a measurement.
{"material": "amorphous Si₇₀Al₃₀ oxynitride with 63% N", "family": "silicate glasses and oxynitrides", "design": {"base": "Si", "second": "Al", "second_percent": 30, "third": null, "third_percent": 0, "fourth": null, "fourth_percent": 0, "nitrogen": 63}, "nominal_atomic_percent": {"Al": 12.46, "N": 36.82, "O": 21.63, "Si": 29.08}, "method": "The learned potential PET-MAD-S 1.6 cooled 6 melts of about 99 atoms (starting temperature 3700 to 4300 K) at 81 to 94 K/ps, with its pressure corrected to DFT's, to 45% of their starting temperature, and then to 300 K in a few ps. r²SCAN+rVV10 then relaxed each glass's atoms and volume at 0 K. Springs kept the hot anions from pairing. So fast a quench leaves more disorder than a real glass has, and the composition may really crystallise or unmix. VASP then calculated the cells in r²SCAN+rVV10 at one k-point, without spin. A cell counts as relaxed if no force is over 0.15 eV/Å. A learned potential proposes how the ions follow a strain or a field, and directions in which it slides are pinned. That can leave one cell's modulus a fifth too high. The moduli are Voigt's averages, an upper bound. Neighbours are counted within 1.32 times the cation's usual distance to its three nearest anions, and their means are over the cations. The mean bond length averages each kind of bond's median. The formation energy is from the elements' crystals and molecules, whose runs had their own cutoff and k-meshes, with no correction. The electrons' responses are plain r²SCAN's. The spectrum is of independent electrons on a finer mesh, with the empty bands raised by HSE06's shift. Tauc's line is fitted where α is 30,000 to 200,000 per cm, and no gap is given where it ends well below the cells' lowest transitions. The index is at 633 nm, from ε∞ in a finite field, with that spectrum's dispersion.", "check_against_measurements": {"summary": "Against measurements on dense films and bulk glasses of oxides and oxynitrides, this method's mean error, and its root-mean-square error in a change, were: density 1% low and 5% (45 cases); Young's modulus 18% low and 21% (29 cases); index 1% high and 3% (34 cases); dielectric constant κ 3% low and 37% (76 cases); Tauc gap 13% low and 23% (31 cases, and 1 with no value). Over amorphous materials of all sorts, they were 1% high and 2% for 50 bond lengths, and 1% high and 13% for 53 coordination numbers. No formation energy or thermal conductivity was compared.", "properties": {"density": {"bar": "met", "least_change_taken_as_resolved": "12%"}, "Young's modulus": {"bar": "missed, with an error in a change of 21% (23% among films), against a bar of 11% and 64% for predicting no change", "least_change_taken_as_resolved": "26%"}, "refractive index": {"bar": "missed, with an error in a change of 4.1% among films, against a bar of 3.5% and 19% for predicting no change", "least_change_taken_as_resolved": "7%"}, "dielectric constant κ": {"bar": "missed, with an error in a change of 37% (45% among films), against a bar of 15% and 90% for predicting no change", "least_change_taken_as_resolved": "45%"}, "Tauc gap": {"bar": "missed, with an error in a change of 23%, against a bar of 9% and 39% for predicting no change", "least_change_taken_as_resolved": "26%"}, "mean bond length": {"bar": "missed, with an error in a change of 2.7% among films, against a bar of 2% and 22% for predicting no change", "least_change_taken_as_resolved": "4%"}, "mean coordination number": {"bar": "missed, with an error in a change of 13% (15% among films), against a bar of 10% and 69% for predicting no change", "least_change_taken_as_resolved": "17%"}}}, "density_g_per_cm3": {"mean": 3.002, "standard_error": 0.043, "cells": 6}, "youngs_modulus_gpa": {"mean": 203.637, "standard_error": 7.488, "cells": 6}, "refractive_index": {"mean": 1.899, "standard_error": 0.007, "cells": 4}, "static_dielectric_constant": {"mean": 8.459, "standard_error": 0.225, "cells": 4}, "tauc_gap_ev": {"mean": 5.071, "standard_error": 0.11, "cells": 4}, "mean_coordination": {"mean": 4.069, "standard_error": 0.027, "cells": 6}, "mean_bond_length_angstrom": {"mean": 1.755, "standard_error": 0.005, "cells": 6}, "formation_energy_ev_per_atom": {"mean": -1.784, "standard_error": 0.013, "cells": 6}, "reuss_lower_bound_on_youngs_modulus_gpa": 194.513, "neighbours": {"Al": {"N": {"number": 2.743, "median_distance_angstrom": 1.891}, "O": {"number": 1.405, "median_distance_angstrom": 1.819}}, "N": {"Al": {"number": 0.931, "median_distance_angstrom": 1.891}, "Si": {"number": 2.298, "median_distance_angstrom": 1.732}}, "O": {"Al": {"number": 0.812, "median_distance_angstrom": 1.819}, "Si": {"number": 1.508, "median_distance_angstrom": 1.637}}, "Si": {"N": {"number": 2.913, "median_distance_angstrom": 1.732}, "O": {"number": 1.122, "median_distance_angstrom": 1.637}}}, "spectrum": {"note": "Near and below the gap it includes the defect states that so fast a quench leaves.", "photon_energy_ev": [4.1, 4.6, 5.1, 5.6, 6.1, 6.6, 7.1, 7.6, 8.1], "epsilon_2": [0.002, 0.017, 0.035, 0.157, 0.398, 0.775, 1.254, 1.743, 2.374]}, "notes_on_the_results": {"remarks": ["HSE06's highest filled and lowest empty levels at Γ, which may be a defect's, lie 4.61, 4.75, 4.00, 4.69 eV apart in the cells. It puts the six levels on each side of the gap 0.92 eV further apart, on average, than r²SCAN does.", "Tauc's line is fitted to the cells' mean r²SCAN spectrum of independent electrons, raised by that much, where α is 30,000 to 200,000 cm⁻¹. α first reaches 10,000 cm⁻¹ at 5.30 eV and 100,000 cm⁻¹ at 6.50 eV.", "The cells' own indices are 1.897, 1.885, 1.918, 1.897, and those cells' mean density is 3.049 g/cm³."]}, "run_times": ["melt and quench on the learned potential PET-MAD-S 1.6 (with VASP's single points, to correct its pressure), 6 runs (96 to 101 atoms): 5,559 to 7,226 s each on 4 vCPUs (AMD EPYC).", "r²SCAN+rVV10 relaxation in VASP, 6 runs (96 to 101 atoms): 154 to 391 s each on 16 vCPUs (AMD EPYC, Intel Xeon).", "r²SCAN response to a field in VASP, 4 runs (96 to 101 atoms): 710 to 802 s each on 16 vCPUs (AMD EPYC).", "r²SCAN+rVV10 force constants in VASP, 4 runs (96 to 101 atoms): 309 to 562 s each on 16 vCPUs (AMD EPYC, Intel Xeon).", "r²SCAN+rVV10 elastic constants in VASP, 6 runs (96 to 101 atoms): 571 to 752 s each on 16 vCPUs (AMD EPYC).", "HSE06 levels in VASP, 4 runs (96 to 101 atoms): 97 to 190 s each on 16 vCPUs (AMD EPYC).", "r²SCAN optical spectrum in VASP, 4 runs (96 to 101 atoms): 272 to 697 s each on 16 vCPUs (AMD EPYC, Intel Xeon)."]}